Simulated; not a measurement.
{"series": "Guests put into the same voids of amorphous Ta₅₀Si₂₀N₃₀, in which only the guest changes", "guest": "Ga", "host": "amorphous Ta₅₀Si₂₀N₃₀", "what": "One extra Ga atom, put in turn into each cell's roomiest void and the roomiest that lies 4.5 Å or more from that, and the lowest way that was found out of the place in which it comes to rest. That can be the site of a host atom, which it has pushed away. These are single hops, often uphill or with neighbours moving too, and not a path across the film.", "method": "Plane-wave PAW DFT in our DFT code, in neutral cells at the host's own lattice, with a Gaussian smearing of 0.1 eV and no vibrational terms. r²SCAN relaxed the atoms to about 0.025 eV/Å, and ran climbing-image elastic bands to 0.06, at the one k-point (¼, ¼, ¼) and without the program's default test that a top has only one unstable direction. Its energies are single points with a search for lower electronic states, on a shifted 2×2×2 mesh, with a smooth cutoff centred on 510 eV, and are extrapolated to no smearing. PBEsol and RPBE have the same structures, scaled to the host's volume in that functional, with no relaxation or search of their own, so a very low barrier can come out negative. They start from r²SCAN's state, or for a foreign guest from V to Ni afresh, with a moment on it.", "search": "The learned potential PET-MAD-S 1.6 let the guest fall, up to six times, to any lower state that it found within 2 Å or behind a barrier under 0.3 eV. It then pulled it in up to 16 directions until it rested in a well 2 Å or more away, and relaxed up to six of those paths. r²SCAN ran up to four of the lowest. From r²SCAN's start, another learned potential then made bands to up to 32 points around the guest, and r²SCAN ran up to three of the lowest. Where r²SCAN met a lower start, both searches proposed again from there, for up to six rounds in all. r²SCAN's lowest band from the last start that moves the guest 1.8 Å or more is given, with any that ends in a well preferred. In 1 of the voids a like guest's result pointed to a much lower path or site, so its path, or its whole structure with this guest in its place, was tried too, with more rounds from any lower start. ", "definitions": "The solution energy is the cell's with the guest, less the host's and that of an atom of the guest's element. Where the host relaxed to a lower state once the guest was taken out, that state is the reference (host_settled_by_eV). The barrier is the path's top over its start, and the top over the element is the sum of those two. Any settling of the glass along the path counts in its top and end. An element's reference is its crystal, relaxed in each functional: orthorhombic (α) Ga. A rate is (kT/h) exp(−barrier/kT), with that prefactor assumed, for a guest that is already at the start. It ignores the hop back, and so is no rate of diffusion. Neighbours lie within 0.45 Å of the sum of the two covalent radii. Charges and volumes are Bader's, and are null where the program warned of unstable basins at or beside the guest, and for Be, whose charges proved erratic. Moments are Hirshfeld's, and in a host that is otherwise no magnet a small one on the cell alone may be an artefact. atoms_near lists those within 3.6 Å of the guest, by their x, y and z from it in Å. band is at the one k-point, and gives each image's distance of the guest from its start in Å, and its energy in eV. Of the other bands, an unfinished one was usually stopped as too high, so its top is no saddle, and one to no well ends under 0.05 eV below its top. band's_warnings are the program's own codes. estimated_change_at_a_relaxed_volume_eV comes from the pressures and the bulk modulus, and isn't included in any value.", "lab_check": "This missed its check. It rests on three loose measurements of Cu's activation energy, with a mark of 25% on average. The last probably includes the energy of solution, and our mean top over the element is 58% under it. We found no value that we could use for amorphous Ta–N, Ta–Si–N, Ti–Si–N, W–N or a carbide. In 32 scored cases in metallic glasses the same barrier was on average 53% off, and too low in all. So these single hops' barriers and rates shouldn't be taken for those of long-range diffusion. No solution energy was checked.", "known_errors": "Sites differ, so in nitrides and carbides a case's mean solution energy has a standard error of about 0.24 eV (34% of its typical size), and its mean barrier one of 0.23 eV (18%). In other hosts those are 0.16 eV (26%) and 0.18 eV (16%). A missed path leaves a barrier too high, and a missed site leaves a solution energy too high and usually its barrier too low. A settling of the glass that no run exposed counts as binding, and leaves a solution energy too low. The later rounds of the search lowered the first round's top by over 0.1 eV in 161 of 791 voids. In 5% of hops the motion across the top is chiefly the host's, so the barrier of the guest's own step may differ. In 15 cases, a search twice as hard from another seed moved 90 solution energies by a mean of 0.24 eV (31% of their mean size): 22 down and 14 up by over 0.1 eV, and at worst by 2.0. It moved 88 barriers by a mean of 0.29 eV (22% of their mean size): 22 down and 24 up by over 0.1 eV, and at worst by 2.5. It moved those 15 cases' mean barriers by a mean of 0.16 eV (12% of their mean size). Going from the one k-point to the mesh moved 1309 barriers of voids and vacancies by a mean of 0.05 eV (5% of their mean size), and a 3×3×3 mesh then moved 16 voids' barriers by a mean of 0.02 eV (1% of their mean size). VASP's r²SCAN, on the same structures, differed from 23 barriers by a mean of 0.005 eV (0.5% of their mean size). The test of a top's order left 13 voids' barriers unchanged, 12 of them in metallic glasses. Three more, in trial cells of nitrides, gave no comparison, as the repeat found a lower start. No larger cell was tried.", "the_host": {"cells": "3 periodic cells with no surface, chosen from four or five for a low energy and no strong Bragg peak, though so small a cell can be partly ordered or demixed. Learned potentials quenched them from the melt (NEP89, under 1 GPa, at about 9, 30 and 100 K/ps), with springs to keep hot anions from pairing. The learned PET-MAD-S 1.6 annealed each briefly and kept whichever of 750 or more local disturbances, swaps of unlike atoms among them, lowered it, and r²SCAN relaxed it to about zero stress. Such a glass can still settle further, and a deposited film can be more porous, less pure or crystalline.", "atoms_in_a_cell": {"N": 33, "Si": 22, "Ta": 55}, "in_r²SCAN_without_spin": {"density_g_cm3": 12.28, "one_cell's_rough_bulk_modulus_GPa": 220, "states_at_the_Fermi_level_per_eV_and_atom": 0.37, "mean_Bader_charges_e": {"N": -1.72, "Si": -0.85, "Ta": 1.37}}}, "over_the_voids": {"solution_energy_eV": {"count": 6, "mean": {"r²SCAN": 0.74, "PBEsol": 0.6, "RPBE": 0.8}, "r²SCAN's_range": [-0.03, 1.42], "r²SCAN's_standard_error": 0.25, "methods'_agreement_beyond_0.05_eV": {"on_each_member's_sign": {"agree": 4, "disagree": 2}, "on_each_pair's_order": {"agree": 14, "disagree": 0, "too_close_to_tell": 1}}}, "barrier_eV": {"count": 6, "mean": {"r²SCAN": 1.41, "PBEsol": 1.44, "RPBE": 1.33}, "r²SCAN's_range": [0.56, 1.99], "r²SCAN's_standard_error": 0.21, "methods'_agreement_beyond_0.05_eV": {"on_each_member's_sign": {"agree": 6, "disagree": 0}, "on_each_pair's_order": {"agree": 14, "disagree": 1}}}, "top_over_the_element_eV": {"count": 6, "mean": {"r²SCAN": 2.16, "PBEsol": 2.04, "RPBE": 2.13}, "r²SCAN's_range": [1.56, 3.02], "r²SCAN's_standard_error": 0.23, "methods'_agreement_beyond_0.05_eV": {"on_each_member's_sign": {"agree": 6, "disagree": 0}, "on_each_pair's_order": {"agree": 14, "disagree": 0, "too_close_to_tell": 1}}}}, "voids": [{"cell": 1, "solution_energy_eV": {"r²SCAN": -0.01, "PBEsol": -0.15, "RPBE": 0.11}, "barrier_eV": {"PBEsol": 1.54, "RPBE": 1.43}, "top_over_the_element_eV": {"r²SCAN": 1.56, "PBEsol": 1.38, "RPBE": 1.54}, "end_over_start_eV": {"r²SCAN": 1.11, "PBEsol": 1.14, "RPBE": 1.08}, "log10_of_the_hop's_rate_per_s": {"100 °C": {"r²SCAN": -8.3, "PBEsol": -7.9, "RPBE": -6.4, "spread": 1.9}, "400 °C": {"r²SCAN": 1.4, "PBEsol": 1.6, "RPBE": 2.4, "spread": 1.0}}, "in_r²SCAN": {"start's_distance_from_the_void_Å": 0.6, "at_the_start": {"neighbours": {"Si": {"count": 3, "shortest_Å": 2.43, "mean_Å": 2.49}, "Ta": {"count": 4, "shortest_Å": 2.65, "mean_Å": 2.76}}, "charge_e": -0.3, "volume_Å³": 16.0, "moment_μB": 0.0, "atoms_near": "Si -0.55 -0.53 -2.31; Si 1.29 1.22 1.75; Si -1.55 -1.82 0.89; Ta 1.94 0.57 -1.72; Ta 0.79 -1.53 2.06; Ta -1.59 0.57 2.08; Si 2.69 -1.04 0.21; Ta -0.10 3.03 0.03; N -1.66 2.28 -1.30; N 1.06 2.57 -1.72; N -1.67 2.62 1.46; Si -3.48 -0.20 0.24"}, "host_atoms_displaced_over_1_Å_at_the_start": {}, "rise_in_the_cell's_pressure_on_insertion_GPa": 1.62, "estimated_change_at_a_relaxed_volume_eV": {"solution_energy": -0.05, "barrier": -0.02}, "at_the_top": {"neighbours": {"Si": {"count": 3, "shortest_Å": 2.35, "mean_Å": 2.49}, "Ta": {"count": 3, "shortest_Å": 2.66, "mean_Å": 2.72}}, "charge_e": -0.09, "volume_Å³": 16.5, "moment_μB": 0.0, "atoms_near": "Si 0.56 -1.41 1.80; Si 1.52 0.46 -1.94; Si -0.11 -2.60 -0.21; Ta -0.94 1.73 -1.78; Ta 0.42 1.33 2.29; Ta -0.44 -1.33 -2.44; Si -2.53 1.30 0.20; Si -2.69 -0.36 -1.45; N 0.27 3.28 -0.95; Ta -1.70 -1.02 2.85; N -2.51 -2.14 1.29"}, "moving_most_across_the_top": "Si, 2.9 Å from the guest", "at_the_end": {"neighbours": {"Si": {"count": 2, "shortest_Å": 2.4, "mean_Å": 2.42}, "Ta": {"count": 6, "shortest_Å": 2.6, "mean_Å": 2.82}}, "charge_e": -0.34, "volume_Å³": 16.1, "moment_μB": 0.0}, "jump_Å": 3.04, "neighbours_left_behind": 5, "other_atoms_that_moved_over_1_Å": ["Si 1.9"], "band": [[0.0, 0.0], [0.0, 0.08], [0.0, 0.14], [0.3, 0.35], [1.2, 1.09], [1.7, 1.15], [2.1, 1.26], [2.2, 1.61], [2.4, 1.55], [2.8, 1.4], [3.0, 1.25]], "other_bands'_tops_eV": ["0.86 (to no well)", "4.35 (unfinished)"], "moved_with_spin": false, "rise_in_the_cell's_pressure_from_start_to_top_GPa": 0.32}}, {"cell": 1, "solution_energy_eV": {"r²SCAN": 1.01, "PBEsol": 0.99, "RPBE": 1.08}, "barrier_eV": {"r²SCAN": 0.56, "PBEsol": 0.6, "RPBE": 0.54}, "top_over_the_element_eV": {"r²SCAN": 1.58, "PBEsol": 1.59, "RPBE": 1.63}, "end_over_start_eV": {"r²SCAN": -0.61, "PBEsol": -0.68, "RPBE": -0.57}, "log10_of_the_hop's_rate_per_s": {"100 °C": {"r²SCAN": 5.3, "PBEsol": 4.8, "RPBE": 5.6, "spread": 0.8}, "400 °C": {"r²SCAN": 8.9, "PBEsol": 8.7, "RPBE": 9.1, "spread": 0.4}}, "in_r²SCAN": {"start's_distance_from_the_void_Å": 0.8, "at_the_start": {"neighbours": {"Si": {"count": 3, "shortest_Å": 2.46, "mean_Å": 2.63}, "Ta": {"count": 6, "shortest_Å": 2.58, "mean_Å": 2.75}}, "charge_e": -0.31, "volume_Å³": 14.5, "moment_μB": 0.0, "atoms_near": "Si 1.50 -1.37 -1.38; N -1.46 1.78 -0.95; Ta 0.23 -2.17 1.37; Ta -0.30 0.30 -2.61; Si -2.53 -0.63 0.70; Ta -1.43 1.99 1.17; Si 2.61 -0.15 0.73; N 0.62 2.52 1.03; Ta -1.56 -1.98 -1.27; Ta 0.55 2.51 -1.26; Ta 1.12 0.81 2.55; N 0.74 -1.26 3.04; N 1.65 1.44 -2.81"}, "host_atoms_displaced_over_1_Å_at_the_start": {}, "rise_in_the_cell's_pressure_on_insertion_GPa": 1.77, "estimated_change_at_a_relaxed_volume_eV": {"solution_energy": -0.06, "barrier": -0.02}, "at_the_top": {"neighbours": {"Si": {"count": 1, "shortest_Å": 2.49, "mean_Å": 2.49}, "Ta": {"count": 7, "shortest_Å": 2.55, "mean_Å": 2.84}}, "charge_e": -0.55, "volume_Å³": 16.7, "moment_μB": 0.0, "atoms_near": "Si -2.38 -0.63 -0.38; Ta 1.62 -1.79 0.83; N -0.01 2.12 -1.47; Ta -0.08 2.50 0.64; Ta -0.27 -1.70 -1.93; Ta -0.87 0.33 2.56; Ta -1.92 1.31 -1.84; Ta -1.14 -2.74 0.97; Si 2.59 -0.87 -1.74; N 0.51 -3.18 -0.55; Ta 0.98 0.71 -3.12; Ta 2.39 1.18 2.07; N 2.07 -0.89 2.53; N 1.93 2.83 0.48; N 0.47 2.20 2.68; N -1.04 -0.05 -3.35"}, "moving_most_across_the_top": "Si, 2.5 Å from the guest", "at_the_end": {"neighbours": {"Ta": {"count": 7, "shortest_Å": 2.65, "mean_Å": 2.76}}, "charge_e": -0.58, "volume_Å³": 16.4, "moment_μB": 0.0}, "jump_Å": 2.72, "neighbours_left_behind": 6, "other_atoms_that_moved_over_1_Å": ["Si 2.8"], "band": [[0.0, 0.0], [0.5, 0.26], [1.0, 0.49], [1.5, 0.58], [1.8, 0.55], [2.1, 0.52], [2.4, 0.45], [2.5, 0.34], [2.5, 0.1], [2.7, -0.46], [2.7, -0.71]], "other_bands'_tops_eV": ["0.58", "0.58", "0.89", "0.86 (unfinished)", "1.02 (unfinished)", "1.34 (unfinished)"], "moved_with_spin": false, "rise_in_the_cell's_pressure_from_start_to_top_GPa": 0.24}}, {"cell": 2, "doubts": ["Some of these results are doubtful; see the notes after them."], "solution_energy_eV": {"r²SCAN": -0.03, "PBEsol": -0.25, "RPBE": 0.11}, "barrier_eV": {"r²SCAN": 1.99, "PBEsol": 2.11, "RPBE": 1.76}, "top_over_the_element_eV": {"r²SCAN": 1.96, "PBEsol": 1.86, "RPBE": 1.87}, "end_over_start_eV": {"r²SCAN": 1.74, "PBEsol": 1.68, "RPBE": 1.45}, "log10_of_the_hop's_rate_per_s": {"100 °C": {"r²SCAN": -14.0, "PBEsol": -15.6, "RPBE": -10.9, "spread": 4.7}, "400 °C": {"r²SCAN": -1.8, "PBEsol": -2.6, "RPBE": 0.0, "spread": 2.6}}, "host_settled_by_eV": {"r²SCAN": 1.34}, "in_r²SCAN": {"start's_distance_from_the_void_Å": 0.7, "at_the_start": {"neighbours": {"N": {"count": 1, "shortest_Å": 2.11, "mean_Å": 2.11}, "Si": {"count": 2, "shortest_Å": 2.5, "mean_Å": 2.58}, "Ta": {"count": 7, "shortest_Å": 2.56, "mean_Å": 2.9}}, "charge_e": -0.1, "volume_Å³": 14.3, "moment_μB": 0.0}, "host_atoms_displaced_over_1_Å_at_the_start": {"N": 1, "Si": 1, "Ta": 1}, "rise_in_the_cell's_pressure_on_insertion_GPa": 1.15, "estimated_change_at_a_relaxed_volume_eV": {"solution_energy": 0.0, "barrier": -0.09}, "at_the_top": {"neighbours": {"N": {"count": 2, "shortest_Å": 1.89, "mean_Å": 1.96}, "Si": {"count": 2, "shortest_Å": 2.38, "mean_Å": 2.54}, "Ta": {"count": 4, "shortest_Å": 2.61, "mean_Å": 2.85}}, "charge_e": 0.66, "volume_Å³": 12.6, "moment_μB": 0.0, "atoms_near": "N 1.01 0.23 1.58; N -2.02 0.07 0.22; Si 1.52 -0.16 -1.82; Ta -1.55 0.89 -1.90; Si -0.91 2.54 0.09; N -1.28 -1.96 -1.48; Ta 2.79 -0.08 0.51; Ta 0.64 -1.58 2.42; Ta -2.13 -2.07 0.32; N -1.39 -1.69 2.26; Ta -2.56 0.26 2.25; Ta 0.80 2.85 -1.84; Ta -0.22 -1.65 -3.17; Ta 0.82 1.47 3.18"}, "moving_most_across_the_top": "the guest", "at_the_end": {"neighbours": {"N": {"count": 1, "shortest_Å": 2.01, "mean_Å": 2.01}, "Si": {"count": 2, "shortest_Å": 2.37, "mean_Å": 2.4}, "Ta": {"count": 5, "shortest_Å": 2.48, "mean_Å": 2.81}}, "charge_e": 0.01, "volume_Å³": 13.8, "moment_μB": 0.0}, "jump_Å": 2.95, "neighbours_left_behind": 8, "other_atoms_that_moved_over_1_Å": ["Si 1.1", "Si 1.0"], "band": [[0.0, 0.0], [0.0, 0.32], [0.2, 0.38], [0.8, 0.81], [1.4, 1.53], [1.7, 1.84], [2.2, 1.91], [2.6, 1.9], [2.8, 1.72], [3.0, 1.61]], "other_bands'_tops_eV": ["1.91", "1.91 (to no well)", "3.18 (unfinished)", "3.28 (unfinished)", "3.70 (unfinished)"], "moved_with_spin": false, "rise_in_the_cell's_pressure_from_start_to_top_GPa": 1.61}, "notes_on_the_results": {"doubts": ["The host settled by 1.3 eV around this guest, so its cell is no longer quite the one that other guests met."]}}, {"cell": 2, "took_the_site_of_a_host_atom": "Si", "solution_energy_eV": {"r²SCAN": 0.9, "PBEsol": 0.76, "RPBE": 0.8}, "barrier_eV": {"r²SCAN": 1.39, "PBEsol": 1.25, "RPBE": 1.3}, "top_over_the_element_eV": {"r²SCAN": 2.29, "PBEsol": 2.01, "RPBE": 2.1}, "end_over_start_eV": {"r²SCAN": 0.35, "PBEsol": 0.47, "RPBE": 0.4}, "log10_of_the_hop's_rate_per_s": {"100 °C": {"r²SCAN": -5.9, "PBEsol": -4.0, "RPBE": -4.7, "spread": 1.9}, "400 °C": {"r²SCAN": 2.7, "PBEsol": 3.8, "RPBE": 3.4, "spread": 1.1}}, "in_r²SCAN": {"start's_distance_from_the_void_Å": 2.2, "at_the_start": {"neighbours": {"Si": {"count": 2, "shortest_Å": 2.45, "mean_Å": 2.5}, "Ta": {"count": 6, "shortest_Å": 2.75, "mean_Å": 2.84}}, "charge_e": -0.53, "volume_Å³": 17.6, "moment_μB": 0.0, "atoms_near": "Si 0.70 1.45 -1.85; Si -1.72 0.03 1.89; Ta 1.80 -1.14 -1.74; Ta -1.37 -1.81 -1.61; Ta 0.49 0.80 2.68; Ta 1.82 -1.77 1.32; Ta -2.67 1.03 -0.24; Ta 0.02 2.95 0.16; Si -0.31 -1.68 2.68; N 1.36 2.53 1.63; N 2.35 0.03 2.35; Si -2.79 -1.84 0.70"}, "host_atoms_displaced_over_1_Å_at_the_start": {"Si": 1}, "rise_in_the_cell's_pressure_on_insertion_GPa": 2.47, "estimated_change_at_a_relaxed_volume_eV": {"solution_energy": -0.13, "barrier": 0.02}, "at_the_top": {"neighbours": {"Si": {"count": 2, "shortest_Å": 2.5, "mean_Å": 2.52}, "Ta": {"count": 5, "shortest_Å": 2.7, "mean_Å": 2.8}}, "charge_e": -0.45, "volume_Å³": 17.7, "moment_μB": 0.0, "atoms_near": "Si 1.03 2.02 -1.04; Si -1.14 -1.23 1.92; Ta 1.79 -1.80 -0.90; Ta -0.18 2.49 1.11; Ta -1.39 -2.28 -0.61; Ta -2.69 0.54 0.77; Ta -0.50 -0.61 -2.87; N -2.70 1.54 -1.09; N 0.12 -2.51 -2.17; Ta -1.17 2.27 -2.23; N 1.21 1.97 2.52; Ta 3.20 1.24 -0.17; Ta 1.66 -2.28 2.09; N 3.48 -0.72 0.10; Ta 0.31 0.22 3.57"}, "moving_most_across_the_top": "Si, 2.5 Å from the guest", "at_the_end": {"neighbours": {"N": {"count": 1, "shortest_Å": 2.04, "mean_Å": 2.04}, "Si": {"count": 2, "shortest_Å": 2.53, "mean_Å": 2.53}, "Ta": {"count": 7, "shortest_Å": 2.52, "mean_Å": 2.76}}, "charge_e": -0.23, "volume_Å³": 13.6, "moment_μB": 0.0}, "jump_Å": 2.27, "neighbours_left_behind": 3, "other_atoms_that_moved_over_1_Å": ["Si 2.7", "Ta 1.5", "Si 1.3"], "band": [[0.0, 0.0], [0.2, 0.45], [0.5, 1.13], [1.0], [1.6, 1.11], [1.8, 0.71], [1.7, 0.77], [1.8, 1.38], [2.0, 1.09], [2.3, 0.79], [2.3, 0.58]], "other_bands'_tops_eV": ["2.61 (unfinished)", "2.64 (unfinished)", "2.65 (unfinished)", "3.11 (unfinished)"], "moved_with_spin": false, "rise_in_the_cell's_pressure_from_start_to_top_GPa": -0.22}}, {"cell": 3, "solution_energy_eV": {"r²SCAN": 1.42, "PBEsol": 1.23, "RPBE": 1.4}, "barrier_eV": {"r²SCAN": 1.12, "PBEsol": 0.97, "RPBE": 1.17}, "top_over_the_element_eV": {"r²SCAN": 2.54, "PBEsol": 2.2, "RPBE": 2.57}, "end_over_start_eV": {"r²SCAN": 0.37, "PBEsol": 0.41, "RPBE": 0.46}, "log10_of_the_hop's_rate_per_s": {"100 °C": {"r²SCAN": -2.2, "PBEsol": -0.2, "RPBE": -2.9, "spread": 2.7}, "400 °C": {"r²SCAN": 4.8, "PBEsol": 5.9, "RPBE": 4.4, "spread": 1.5}}, "in_r²SCAN": {"start's_distance_from_the_void_Å": 1.2, "at_the_start": {"neighbours": {"N": {"count": 1, "shortest_Å": 2.11, "mean_Å": 2.11}, "Si": {"count": 2, "shortest_Å": 2.49, "mean_Å": 2.58}, "Ta": {"count": 6, "shortest_Å": 2.66, "mean_Å": 2.82}}, "charge_e": 0.07, "volume_Å³": 14.1, "moment_μB": 0.0, "atoms_near": "N -2.00 0.38 0.55; Si 1.12 1.39 -1.73; N -0.77 -2.35 0.65; Ta -1.56 1.94 -0.94; Si 2.58 -0.65 -0.20; Ta 0.77 -2.46 -0.82; Ta -0.92 1.00 2.41; Ta 0.34 -1.58 2.27; Ta -0.52 -0.26 -2.77; N 1.16 0.32 2.64; Ta -2.47 -1.48 1.34; N -2.37 0.55 -2.14; Ta 1.89 2.17 2.02; N -1.60 -0.99 3.00"}, "host_atoms_displaced_over_1_Å_at_the_start": {"Si": 2}, "rise_in_the_cell's_pressure_on_insertion_GPa": 2.18, "estimated_change_at_a_relaxed_volume_eV": {"solution_energy": -0.11, "barrier": 0.06}, "at_the_top": {"neighbours": {"N": {"count": 2, "shortest_Å": 2.01, "mean_Å": 2.14}, "Si": {"count": 1, "shortest_Å": 2.35, "mean_Å": 2.35}, "Ta": {"count": 6, "shortest_Å": 2.56, "mean_Å": 2.82}}, "charge_e": 0.17, "volume_Å³": 13.2, "moment_μB": 0.0}, "moving_most_across_the_top": "the guest", "at_the_end": {"neighbours": {"N": {"count": 1, "shortest_Å": 2.17, "mean_Å": 2.17}, "Si": {"count": 1, "shortest_Å": 2.44, "mean_Å": 2.44}, "Ta": {"count": 7, "shortest_Å": 2.62, "mean_Å": 2.81}}, "charge_e": -0.29, "volume_Å³": 15.3, "moment_μB": 0.0}, "jump_Å": 3.21, "neighbours_left_behind": 6, "other_atoms_that_moved_over_1_Å": ["Si 1.7", "Ta 1.4", "Si 1.3", "Si 1.2"], "band": [[0.0, 0.0], [0.2, 0.1], [0.7, 0.43], [1.5, 0.64], [1.7, 0.62], [1.8, 0.6], [2.0, 0.84], [2.5, 1.14], [2.9, 0.94], [3.2, 0.62], [3.2, 0.54]], "other_bands'_tops_eV": ["1.20", "1.20", "1.39 (unfinished)", "1.80 (unfinished)", "1.91 (unfinished)"], "moved_with_spin": false, "rise_in_the_cell's_pressure_from_start_to_top_GPa": -0.69}}, {"cell": 3, "took_the_site_of_a_host_atom": "Si", "solution_energy_eV": {"r²SCAN": 1.18, "PBEsol": 1.04, "RPBE": 1.3}, "barrier_eV": {"r²SCAN": 1.85, "PBEsol": 2.17, "RPBE": 1.8}, "top_over_the_element_eV": {"r²SCAN": 3.02, "PBEsol": 3.21, "RPBE": 3.1}, "end_over_start_eV": {"r²SCAN": 0.96, "PBEsol": 0.97, "RPBE": 0.85}, "log10_of_the_hop's_rate_per_s": {"100 °C": {"r²SCAN": -12.0, "PBEsol": -16.4, "RPBE": -11.4, "spread": 5.0}, "400 °C": {"r²SCAN": -0.7, "PBEsol": -3.1, "RPBE": -0.3, "spread": 2.8}}, "in_r²SCAN": {"start's_distance_from_the_void_Å": 2.2, "at_the_start": {"neighbours": {"Si": {"count": 3, "shortest_Å": 2.41, "mean_Å": 2.55}, "Ta": {"count": 8, "shortest_Å": 2.65, "mean_Å": 2.99}}, "charge_e": -0.27, "volume_Å³": 15.9, "moment_μB": 0.0, "atoms_near": "Si -0.10 -0.78 2.27; N 2.54 -0.29 0.22; Si -1.72 1.93 -0.24; Ta 0.13 1.60 -2.10; Si -1.98 0.00 -1.75; Ta -0.19 -1.87 -2.03; Ta -2.36 -1.64 0.79; Ta 1.76 -2.29 0.80; Ta 2.33 1.94 -0.37; Ta 2.46 -0.75 -1.79; Ta -1.98 1.04 2.23; Ta 2.17 0.27 2.28; N -1.07 2.73 1.28; N 1.71 -2.67 -1.30"}, "host_atoms_displaced_over_1_Å_at_the_start": {"Si": 1}, "rise_in_the_cell's_pressure_on_insertion_GPa": 2.09, "estimated_change_at_a_relaxed_volume_eV": {"solution_energy": -0.1, "barrier": -0.12}, "at_the_top": {"neighbours": {"Si": {"count": 3, "shortest_Å": 2.32, "mean_Å": 2.48}, "Ta": {"count": 5, "shortest_Å": 2.56, "mean_Å": 2.77}}, "charge_e": -0.36, "volume_Å³": 16.2, "moment_μB": 0.0, "atoms_near": "Si 0.21 2.31 0.11; Si -1.05 0.50 -2.19; Ta -1.44 -1.67 1.30; Ta 0.78 -1.69 -1.83; Si 0.84 -0.54 2.43; Ta -1.00 1.29 2.30; Ta 1.13 1.66 -2.04; Ta -2.97 0.28 -0.42; N 3.41 0.00 0.42; N 0.02 -3.38 -0.86; N -0.06 3.10 1.62; Ta 2.71 -2.05 1.05"}, "moving_most_across_the_top": "Si, 2.3 Å from the guest", "at_the_end": {"neighbours": {"Si": {"count": 2, "shortest_Å": 2.34, "mean_Å": 2.39}, "Ta": {"count": 5, "shortest_Å": 2.66, "mean_Å": 2.8}}, "charge_e": -0.5, "volume_Å³": 17.6, "moment_μB": 0.0}, "jump_Å": 1.87, "neighbours_left_behind": 5, "other_atoms_that_moved_over_1_Å": ["Si 3.0", "Si 1.2"], "band": [[0.0, 0.0], [0.2, 0.17], [0.7, 0.8], [1.0, 1.75], [1.2, 1.59], [1.2, 1.08], [1.3, 0.83], [1.6, 1.04], [1.8, 1.42], [1.9, 1.27], [1.9, 0.94]], "band's_warnings": ["neb_end_point"], "other_bands'_tops_eV": ["2.62", "2.65 (unfinished)", "2.67 (unfinished)", "2.86 (unfinished)"], "moved_with_spin": false, "rise_in_the_cell's_pressure_from_start_to_top_GPa": 1.08}}], "run_times": ["a search for paths on the learned potential PET-MAD-S 1.6 (111 atoms): 3,388 s on 16 vCPUs (Intel Xeon).", "r²SCAN relaxations and elastic bands in our DFT code, for a guest in a void, 17 runs (111 atoms): 20 to 147 s each on one H100.", "searches for saddles and their ends with a learned potential, and not DFT, 7 runs (111 atoms): 27 to 124 s each on one shared H100.", "searches for lower electronic states, and single points in r²SCAN, PBEsol and RPBE, in our DFT code, 7 runs (110 to 111 atoms): 40 to 125 s each on one H100.", "a search for paths on the learned potential PET-MAD-S 1.6, 3 runs (111 atoms): 1,478 to 3,010 s each on 4 vCPUs (AMD EPYC, Intel Xeon).", "r²SCAN relaxation of an element's crystal in our DFT code (4 atoms): 23 s on 8 vCPUs (AMD EPYC).", "PBEsol relaxation of an element's crystal in our DFT code (4 atoms): 18 s on 8 vCPUs (AMD EPYC).", "RPBE relaxation of an element's crystal in our DFT code (4 atoms): 18 s on 8 vCPUs (AMD EPYC).", "searches for lower electronic states, and single points in r²SCAN, PBEsol and RPBE, in our DFT code, 3 runs (110 atoms): 40 to 50 s each on one H200."]}